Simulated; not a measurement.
{"formula": "Cu5AuZn6", "space_group": "Cmmm", "property": "optical response and colour of a metal", "method": {"name": "r²SCAN", "program": "dft", "known_error": "In our tests on 21 metals, its reflectance near 633 nm missed the measured one by 4 percentage points in the median, but by 19 to 28 in copper, TiN and AuAl₂, and in an earlier test by 38 in VN."}, "notes": ["The spectrum is that of independent particles, without local fields or spin–orbit coupling. The free electrons' damping isn't calculated, but taken as 0.1 eV. The transitions between bands are smeared by 0.1 eV, and their lifetimes, which would smooth peaks and dips, are left out.", "A reflectance is a flat surface's at normal incidence, and the colour is that of its mirror reflection in daylight. They and ε are means over polarisations. The film is free-standing and has that mean ε, and the sunlight is AM1.5G. The sphere is far smaller than the wavelength, and a value for a range is a mean over photon energy.", "r²SCAN puts the filled d bands of Cu too high, so any transitions from them begin too low, in a true metal by some tenths of an eV.", "The lowest plasmon is taken as the first energy at which ε₁ rises through zero with an ε₂ under 2, or under 5 if that zero is sharp. The strongest peak of energy loss can lie far higher. Over 8 eV ε₁ often grazes zero, so the plasmon can be many eV wide, and another zero could have counted. Its energy hasn't been tested against measurement."], "structure": {"cell": {"a": 3.884, "b": 11.685, "c": 6.887}, "sites": [["Cu", "2a", 0, 0, 0], ["Cu", "4i", 0, 0.3338, 0], ["Cu", "4j", 0, 0.3284, 0.5], ["Au", "2d", 0, 0, 0.5], ["Zn", "4l", 0, 0.5, 0.2365], ["Zn", "8n", 0, 0.1704, 0.2424]], "relaxed_in": "r²SCAN", "starting_structure": "a calculated one from the Alexandria database"}, "values": {"unscreened_plasma_energy_of_free_electrons_eV": 8.6, "least_unscreened_plasma_energy_over_polarisations_eV": 8.45, "polarisation_of_plasmon_and_onset": "none, as they are those of the mean ε", "lowest_plasmon_eV": 11.85, "interband_onset_eV": null, "reflectance_percent": {"450 nm": 57, "550 nm": 61, "633 nm": 77, "650 nm": 83}, "permittivity_at_633_nm": {"ε1": -10, "ε2": 5.5}, "interband_ε2": {"0.5 eV": 59, "0.75 eV": 15, "1 eV": 6.1, "1.25 eV": 3.0, "1.5 eV": 1.8, "2 eV": 5.5, "3 eV": 9.8, "5 eV": 5.5}, "plasmonic_quality_−ε1/ε2_at_633_nm": 1.9, "colour_CIELAB": {"L*": 83, "a*": 6, "b*": 5, "C*": 8}, "sunlight_absorbed_by_an_opaque_piece_percent": 18, "daylight_through_a_10_nm_film_percent": 38, "width_of_hyperbolic_range_eV": 0.0, "absorption_of_a_small_sphere_in_water_um2_per_um3": {"400 to 700 nm": 22, "700 to 1350 nm": 0.69}, "mean_interband_ε2_from_800_to_2500_nm": 12}, "ground_state": {"method": "r²SCAN", "program": "dft", "energy_above_hull_meV_per_atom": 11, "magnetic_order": "none"}, "notes_on_the_results": {"notes": ["The free electrons' plasma energy is 8.60 eV (8.7 along a, 8.6 along b and 8.4 along c). With the transitions between bands, the lowest plasmon lies at 11.85 eV, where the mean ε₁ rises through zero and ε₂, with the free electrons' part, is 1.5.", "Up to 8 eV, the mean ε₂ of the transitions between bands has a local peak of 10 at 2.5 eV. It is already over 1 at 0.3 eV, the lowest energy that is looked at, so no onset is given. A clear window, in which it stays under 1 just above the plasmon, is looked for only where the plasmon lies under 5 eV.", "The absorption of a small sphere of it in water has no strong, clear peak between 0.5 and 5 eV, but rises to 97 μm² per μm³ by 5 eV. The sphere's plasmon needs ε₁ near −3.5 and a small ε₂.", "The remaining notes are on the crystal's structure and ground state.", "The crystal's relaxation began in space group C2/m with 12 atoms in the primitive cell, and ended within 0.03 Å of the higher symmetry of space group Cmmm."]}, "run_times": {"this_property": ["r²SCAN single point with independent-particle optics (12 atoms, 384 k-points, 146 bands, k·p interpolation between the k-points): 3.1 min on 4 vCPUs (Intel Xeon)."]}}